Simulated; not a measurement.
{"formula": "Ga2SbAs", "space_group": "I-42d", "property": "electronic permittivity and Born charges", "method": {"name": "HSE06 perturbation theory, with the ions held, on the structure from r²SCAN+rVV10", "program": "dft", "known_error": "In our tests of HSE06 on 19 crystals without moments, the electronic permittivity was typically 2% from the measured one, and at worst 35% too low."}, "notes": ["Those differ slightly, which adds to the error of any difference between the runs, and can by itself fail a check.", "The structure's stability wasn't tested in HSE06.", "The values leave out spin–orbit coupling.", "The remaining notes are on the crystal's structure and ground state.", "Without spin–orbit coupling, a narrow gap in r²SCAN+rVV10 of a compound of Sb, Te, Hg or Tl can be too wide as well as too narrow.", "With spin–orbit coupling a gap in r²SCAN+rVV10 is usually too narrow, so it needn't be nearer the real one than the gap without."], "caution": "Some of these results are doubtful; see the notes after them.", "values": {"electronic_permittivity": null, "refractive_index": null, "principal_refractive_indices": null, "birefringence": null, "reflectance_below_the_gap": null, "electronic_polarisability_Å3_per_formula_unit": null, "electronic_permittivity_tensor": null, "born_charges_e": null}, "structure": {"cell": {"a": 5.88, "c": 11.717}, "sites": [["Ga", "8d", 0.2749, 0.25, 0.125], ["Sb", "4a", 0, 0, 0], ["As", "4b", 0, 0, 0.5]], "relaxed_in": "r²SCAN+rVV10", "starting_structure": "a calculated one from the Alexandria database"}, "ground_state": {"method": "r²SCAN+rVV10", "program": "dft", "energy_above_hull_meV_per_atom": 17, "magnetic_order": "none"}, "notes_on_the_results": {"notes": ["The numbers that follow are only as calculated, and are too unsure to count as results. The response to a field didn't converge with the k-points of our usual mesh, and no finer one was run.", "Electronic permittivity ε∞, with the ions held: 11.29 in the plane of a and b and 11.34 along c, with a mean of 11.31. Well below the gap and above the vibrations, the mean gives a refractive index of 3.363, and the birefringence is 0.007, with the higher index for a field along c.", "Born charges in e, as means over directions: Ga +2.00, Sb −1.64, As −2.37.", "Where the gap without exact exchange is narrow or closed, as it is here, HSE06's electronic permittivity can be far off."]}, "run_times": {"this_property": ["HSE06 single point (8 atoms, 36 k-points): 11 s on 16 vCPUs (AMD EPYC).", "HSE06 DFPT permittivity and Born charges with their ground state (8 atoms, 36 k-points): 9.4 min on 16 vCPUs (AMD EPYC).", "r²SCAN DFPT permittivity and Born charges with their ground state (8 atoms, 36 k-points): 1.7 min on 4 vCPUs (AMD EPYC).", "r²SCAN DFPT permittivity and Born charges with their ground state (8 atoms, 200 k-points, further k-points of its own for the field's response): 61 s on 16 vCPUs (AMD EPYC).", "Together these used 2.9 vCPU-hours."]}}